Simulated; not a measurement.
{"formula": "GeP3", "space_group": "R-3m", "property": "Seebeck coefficient against doping and temperature", "of": {"carriers": "holes"}, "method": {"name": "Boltzmann equation at a constant relaxation time, on r²SCAN's bands with spin–orbit coupling", "program": "The DFT code and BoltzTraP2 26.3.1", "known_error": "In our tests on six undoped semimetals at 300 K, it had the wrong sign in four, and missed the measured coefficients by 9 to 177 μV/K. In later tests with the DFT code on ScAs and WSi₂, whose bands overlap by over 1 eV, it had the right signs, and missed their small coefficients by up to 7 μV/K. Our only test on a doped crystal whose bands overlap by over 0.1 eV in r²SCAN was Cu₃SbSe₄, which is really a semiconductor, and there it missed measured coefficients by up to 340 μV/K."}, "notes": ["Each mass is that of one parabolic band with as many holes and the same conductivity or Seebeck coefficient. Those are of the holes alone, and count the undoped crystal's own among them.", "The values without an axis are for grains of all orientations side by side.", "While one sign of carrier conducts, the coefficient depends on how the relaxation time changes with energy, and not on its length. The second set of values has scattering in proportion to the density of states, which in doped crystals missed measurements by more, nearly always falling short, and sometimes had the wrong sign. Among undoped semimetals it had the measured sign in CoSi, NbP, NbAs, TaAs and ScAs, but on r²SCAN's bands not in Fe₂VAl.", "Doping only moves the Fermi level in the static crystal's bands, which is crude at 10²¹ per cm³. Phonon drag and polarons are left out, and whether the crystal can be so doped or so heated isn't calculated."], "caution": "Some of these results are doubtful; see the notes after them.", "values": {"net_doping_per_cm3": [1e+18, 1e+19, 1e+20, 1e+21], "seebeck_coefficient_microvolt_per_K": {"300 K": [3, 3, 3, 2], "600 K": [6, 6, 6, 5], "900 K": [9, 9, 9, 8]}, "seebeck_coefficient_with_scattering_by_density_of_states_microvolt_per_K": {"300 K": [6, 6, 6, 4], "600 K": [11, 11, 11, 8], "900 K": [14, 14, 14, 11]}, "seebeck_coefficient_by_axis_microvolt_per_K": {"a": {"300 K": [4, 4, 4, 3], "600 K": [8, 8, 8, 7], "900 K": [12, 12, 11, 10]}, "c": {"300 K": [2, 2, 2, 1], "600 K": [4, 4, 4, 3], "900 K": [6, 6, 6, 5]}}, "conductivity_over_relaxation_time_1e18_per_ohm_m_s": {"300 K": [380, 380, 380, 400], "600 K": [380, 380, 380, 390], "900 K": [380, 380, 380, 390]}, "conductivity_over_relaxation_time_by_axis_1e18_per_ohm_m_s": {"a": {"300 K": [300, 300, 300, 320], "600 K": [300, 300, 300, 320], "900 K": [300, 300, 300, 320]}, "c": {"300 K": [540, 540, 540, 550], "600 K": [540, 540, 540, 550], "900 K": [540, 540, 540, 550]}}, "undoped_seebeck_coefficient_microvolt_per_K": {"300 K": 3, "600 K": 6, "900 K": 9}, "undoped_seebeck_coefficient_with_scattering_by_density_of_states_microvolt_per_K": {"300 K": 6, "600 K": 11, "900 K": 14}, "undoped_seebeck_coefficient_by_axis_microvolt_per_K": {"a": {"300 K": 4, "600 K": 8, "900 K": 12}, "c": {"300 K": 2, "600 K": 4, "900 K": 6}}, "undoped_conductivity_over_relaxation_time_1e18_per_ohm_m_s": {"300 K": 380, "600 K": 380, "900 K": 380}, "undoped_conductivity_over_relaxation_time_by_axis_1e18_per_ohm_m_s": {"a": {"300 K": 300, "600 K": 300, "900 K": 300}, "c": {"300 K": 540, "600 K": 540, "900 K": 540}}, "undoped_carriers_of_each_sign_per_cm3": {"300 K": 3.4e+21, "600 K": 3.4e+21, "900 K": 3.4e+21}, "fermi_level_below_the_valence_band_top_eV": {"300 K": [0.97, 0.97, 0.98, 1.06], "600 K": [0.97, 0.97, 0.98, 1.06], "900 K": [0.97, 0.97, 0.98, 1.06]}, "conductivity_mass_in_electron_masses": {"300 K": [0.58, 0.58, 0.58, 0.61], "600 K": [0.59, 0.59, 0.59, 0.61], "900 K": [0.59, 0.59, 0.59, 0.62]}, "seebeck_mass_in_electron_masses": {"300 K": [0.89, 0.88, 0.87, 0.8], "600 K": [0.9, 0.9, 0.89, 0.82], "900 K": [0.91, 0.91, 0.9, 0.83]}, "highest_power_factor_over_relaxation_time_1e10_W_per_m_K2_s": {"300 K": 0.34, "600 K": 1.3, "900 K": 3.1}, "doping_at_that_power_factor_per_cm3": {"300 K": 1e+17, "600 K": 1e+17, "900 K": 1e+17}, "seebeck_coefficient_at_that_power_factor_microvolt_per_K": {"300 K": 3, "600 K": 6, "900 K": 9}, "overlap_of_these_bands_eV": 2.7}, "structure": {"cell": {"a": 7.065, "c": 10.093}, "sites": [["Ge", "6c", 0, 0, 0.2362], ["P", "18h", 0.1589, 0.8411, 0.5526]], "relaxed_in": "r²SCAN", "starting_structure": "a measured one from the Crystallography Open Database"}, "ground_state": {"method": "r²SCAN", "program": "dft", "energy_above_hull_meV_per_atom": 40, "magnetic_order": "none"}, "notes_on_the_results": {"notes": ["The undoped crystal's own electrons and holes change the coefficient by 10 μV/K or more up to 10²¹ per cm³ at 300 K, up to 10²¹ at 600 K and up to 10²¹ at 900 K, and the second set's often at heavier doping and lower temperature too. Those values hang on the overlap, and on giving electrons and holes the same relaxation time. r²SCAN can close a real gap. HSE06 gives these bands no gap.", "The bands have an overlap of 2.70 eV, against an overlap of 2.61 eV without spin–orbit coupling. A narrow gap or an overlap can change much with the method, and these results with it.", "Within 0.3 eV of their top, the valence bands have maxima at a point near k = (0.07, 0.07, 1.5) (6 valleys). Here k is in the reciprocal axes of the conventional cell. Valleys with a barrier of under 15 meV between them count as one.", "BoltzTraP2 interpolated the bands from 831 k-points that symmetry leaves distinct, and misses further points in and around the overlap by about 8 meV.", "If the real crystal has a gap, even HSE06 may leave it too narrow or closed, since the structure was relaxed without one, which can move the bonds that set it.", "The undoped values hang on the overlap, and the coefficient above all on the assumption that electrons and holes have the same relaxation time.", "The highest power factor is sought among the dopings of 10¹⁷ to 10²¹ per cm³ that give the coefficient the carriers' own sign, and leave the Fermi level within 0.5 eV of the overlap. At 300, 600 and 900 K it is still rising at one of those limits. At 300, 600 and 900 K its coefficient is under 100 μV/K in size, so the carriers' own conduction of heat would leave a poor thermoelectric."]}, "run_times": {"this_property": ["r²SCAN+SOC single point with band energies, 4 runs (8 atoms, 400 k-points): from 12 s (bands at 44 k-points) to 34 s (bands at 276 k-points) on 16 vCPUs (AMD EPYC), summing to 1.7 min.", "BoltzTraP2, band interpolation and Boltzmann transport (8 atoms, 16 bands, 831 irreducible k-points): 50 s on 4 vCPUs (AMD EPYC).", "BoltzTraP2, band interpolation and search for valleys (8 atoms, 16 bands, 831 irreducible k-points): 36 s on 4 vCPUs (AMD EPYC).", "Together these used 33 vCPU-minutes."]}}